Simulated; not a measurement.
{"formula": "TiNiZn", "space_group": "P-62m", "property": "relaxed structure and formation energy", "method": {"name": "r²SCAN", "program": "dft", "known_error": "On alloys and other crystals with few anions or none in our tests, it missed measured formation enthalpies by 0.05 eV per atom and volumes by 1.5% on average. Its competing phases and elements may have used any of our builds. Put on one zero, their energies agreed within 0.13 meV per atom in nine of ten, but about one magnetic run in fifty ended in another state."}, "notes": ["DFT took every step of the relaxation. No distortion of lower symmetry was looked for, except any that an order of spins or orbitals brings, so the crystal may be unstable against one.", "The hull is built from a list of measured and predicted phases of these elements, in the same method. Most of those were relaxed by a learned potential and then loosely by DFT, which in a few left the potential's cell as it was.", "In our tests the cohesive energies of 22 transition metals missed by 0.4 eV per atom on average, and a compound carries its elements' errors in proportion.", "The states at the Fermi level are averaged over about 0.1 eV.", "A label such as Ni1 counts that element's sites, in the structure's order.", "The formation energy is relative to ω-Ti (lower in r²SCAN than its usual form), ferromagnetic fcc Ni and hcp Zn."], "values": {"formation_energy_eV_per_atom": -0.339, "energy_above_hull_meV_per_atom": 44, "cohesive_energy_eV_per_atom": 3.94, "band_gap_eV": 0.0, "states_at_fermi_level_per_eV_per_atom": 0.72, "unenhanced_sommerfeld_coefficient_mJ_per_K2_per_mol_of_atoms": 1.7, "density_g_per_cm3": 7.13, "volume_Å3_per_atom": 13.36, "magnetic_order": "none", "dimensions_of_bonding": 3, "is_polar": false, "nearest_neighbours_Å": {"Ni–Zn": 2.43, "Ti–Ni": 2.59}, "neighbours": {"Ti": "5 Ni (4 at 2.59 and 1 at 2.67 Å), 6 Zn (2 at 2.71 and 4 at 2.80 Å) and 2 Ti at 2.92 Å", "Ni1": "6 Zn at 2.43 Å and 3 Ti at 2.67 Å", "Ni2": "3 Zn at 2.50 Å, 6 Ti at 2.59 Å and 2 Ni at 2.92 Å", "Zn": "4 Ni (2 at 2.43 and 2 at 2.50 Å), 6 Ti (2 at 2.71 and 4 at 2.80 Å) and 2 Zn at 2.92 Å"}, "lowest_mixture_of_other_formulas": [{"formula": "Ti2Ni2Zn", "space_group": "P4/mbm", "share_of_atoms": 0.417, "formation_energy_eV_per_atom": -0.385, "structure_is_from": "Alexandria"}, {"formula": "TiNi2Zn", "space_group": "Fm-3m", "share_of_atoms": 0.333, "formation_energy_eV_per_atom": -0.41, "structure_is_from": "the Materials Project"}, {"formula": "TiZn2", "space_group": "P6_3/mmc", "share_of_atoms": 0.25, "formation_energy_eV_per_atom": -0.29, "structure_is_from": "the Materials Project"}], "energy_above_that_mixture_meV_per_atom": 30}, "structure": {"cell": {"a": 6.89, "c": 2.924}, "sites": [["Ti", "3f", 0.3881, 0, 0], ["Ni", "1a", 0, 0, 0], ["Ni", "2d", "1/3", "2/3", 0.5], ["Zn", "3g", 0.7188, 0, 0.5]], "relaxed_in": "r²SCAN", "before_relaxation": {"source": "a calculated one from the Open Quantum Materials Database", "space_group": "P-62m", "cell": {"a": 6.923, "c": 2.952}, "sites": [["Ti", "3f", 0.3884, 0, 0], ["Ni", "1a", 0, 0, 0], ["Ni", "2d", "1/3", "2/3", 0.5], ["Zn", "3g", 0.7186, 0, 0.5]]}}, "notes_on_the_results": {"notes": ["The crystal lies 44 meV per atom above another structure of this formula, one from Alexandria in space group Cmcm. That structure has a formation energy of −0.384 eV per atom and 13.4 Å³ per atom, and is listed with 6 atoms in its primitive cell. On its own mesh of k-points, that structure's gap is zero in r²SCAN.", "No lower state came from starting with parallel or opposed spins."]}, "run_times": {"relaxation_and_ground_state": ["The learned potential PET-OMat, first guess at the structure, which DFT may not use (9 atoms): 12 s on 4 vCPUs (AMD EPYC).", "r²SCAN single point, 20 runs: from 9 s (9 atoms, 432 k-points, light settings) to 1.7 min (9 atoms, 864 k-points, spin-polarised) on 4 vCPUs (Intel Xeon), summing to 12 min.", "r²SCAN single point, 6 runs (spin-polarised): from 33 s (18 atoms, 234 k-points, light settings) to 59 s (18 atoms, 216 k-points, light settings) on 16 vCPUs, summing to 4.3 min.", "r²SCAN relaxation (9 atoms, 378 k-points, spin-polarised, 5 steps): 12 s on 16 vCPUs (AMD EPYC).", "r²SCAN relaxation, 3 runs (9 atoms): from 24 s (468 k-points, 3 steps) to 28 s (144 k-points, spin-polarised, 4 steps) on 4 vCPUs (Intel Xeon), summing to 79 s.", "r²SCAN single point, 3 runs (spin-polarised, light settings): from 72 s (18 atoms, 324 k-points) to 5.5 min (36 atoms, 216 k-points) on 16 vCPUs, summing to 9.2 min.", "r²SCAN single point with band energies (9 atoms, 468 k-points, bands at 176 k-points): 48 s on 4 vCPUs (Intel Xeon).", "Together these used 4.6 vCPU-hours."]}}